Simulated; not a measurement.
{"fragment": "Al(C2H5)(MeCp)", "formula": "AlC8H12", "abbreviations": {"MeCp": "methylcyclopentadienyl, C6H7"}, "face": "D0₂₃-ZrAl₃(110)", "about": "Part of a network of reactions for the thermal atomic layer deposition of ZrAl3 on itself. The slab was cut from the crystal at rev-vdW-DF2's lattice (a = 4.007, c = 17.296 Å), and is 8.6 Å thick, with its lowest 57% of atoms held and Al outermost. In rev-vdW-DF2 it had the lowest surface energy of 26 endings of 5 low-index faces that aren't polar, each in its smallest cell, at chemical potentials midway between those of the film's equilibria with its two neighbouring solids. In rev-vdW-DF2's tests of this slab with Cl, CO and an adatom, a finer k-mesh than the energies' moved an energy of adsorption by up to 0.03 eV (1.9%), a wider cell (where the site was the same) by 0.01 eV (0.7%), and more held layers by 0.05 eV (3.6%), where the percentages are of those energies' mean size. The film is taken to be this form of the crystal, though it may grow in another, or be amorphous.", "method": "Plane-wave PAW DFT. rev-vdW-DF2 made the structures and vibrations, from starts that learned potentials proposed, and r²SCAN+rVV10, optB88-vdW and RPBE are single points on those structures. optB88-vdW is close kin to rev-vdW-DF2, so their agreement shows little, and RPBE has no dispersion, so it binds large fragments too weakly. A star marks what is adsorbed. Each fragment is alone in its cell on a clean face, where a film that grows is crowded and rough. Energies are electronic, with no zero-point energy unless they say so. The slab is Al66Zr18, with its lowest 48 atoms held, in a cell of 1.47 nm² by 27.5 Å, with a dipole correction. Its k-mesh is 2×2 shifted for structures and 3×3 shifted for energies, which are extrapolated from a Gaussian smearing of 0.2 eV. Each energy had a search for lower electronic states. rev-vdW-DF2's also tested for a magnet, and the other methods have spin only where it found one. Free molecules and solids were relaxed in rev-vdW-DF2 too, in cells and meshes of their own, and each method has one cutoff for them and the slab. Atoms count as bonded within 1.22 times the sum of their covalent radii plus 0.1 Å, and hollows of different stacking aren't told apart. Wavenumbers are with the slab held still, so by the reduced mass the stretch of a bond to one of its atoms is too low, by up to about half where that atom is much the lighter.", "search": "The learned potential PET-MAD relaxed 112 starts, which were made by docking it at random sites. It then tried 96 changes to the lowest. Another learned potential relaxed 144 more starts. DFT relaxed 5 of the proposed structures.", "known_errors": ["Against 9 binding energies of H, O and small molecules on Ru, Rh and Ir, derived from measurements, the mean absolute error was 0.33 eV (29% of the mean size) in rev-vdW-DF2, 0.49 (43%) in r²SCAN+rVV10, 0.33 (29%) in optB88-vdW and 0.29 (25%) in RPBE. In rev-vdW-DF2, all of them were too strong. RPBE's error is mostly that of NH₃ and two alkanes, which it binds too weakly or not at all. In rev-vdW-DF2, 7 differences between them of over 0.2 eV (0.61 on average) were 25% off, and 100% had the right sign. So rev-vdW-DF2 missed our pass mark (0.2 eV and 25%, with differences under 50% off and 85% right in sign). Trends between faces are barely tested. No measured case had a halogen, a precursor or a large ligand, or was on Mo or a compound.", "In all 26 whole reactions that were checked against tabulated enthalpies (of metal halides, carbonyls and RuO₄), all four methods put the way from the gaseous precursor to the film too far uphill, by a mean 1.6 to 1.9 eV a molecule (47% to 57% of the mean size). Their spread doesn't show this error, and how it's shared among the steps is unknown.", "A random 75 early fragments were searched again, about three times as hard and from another seed. In rev-vdW-DF2 that found a state over 0.1 eV lower (3% of a mean formation energy) in 6 of them, by at most 0.8 eV. The larger ones among them had had about 50 to 65 starts on PET-MAD, where later ones have 112."], "first_starts_that_became_something_else_on_PET-MAD": {"Al(MeCp)* + C2H5*": 2}, "formation_energy_eV": {"reaction": "Al(solid) + 8 CH4(g) → Al(C2H5)(MeCp)* + 10 H2(g)", "rev-vdW-DF2": 6.37, "r²SCAN+rVV10": 7.33, "optB88-vdW": 6.23, "RPBE": 8.57, "range": "2.34 eV, 33% of their mean size (1.10 eV without RPBE)", "signs": "agree"}, "in_rev-vdW-DF2": {"bonded": "Al to 2 Al and 1 Zr; C to 1 Al", "bonds_to_the_slab_Å": {"Al1–Al(s)": [2.73, 2.82], "Al1–Zr(s)": [2.9], "C20–Al(s)": [2.26]}, "own_bonds_Å": {"Al1–C2": 2.02, "C2–C5": 1.54, "C9–C13": 1.49, "Al1–C14": 2.27, "C13–C14": 1.41, "C14–C16": 1.45, "C16–C18": 1.39, "C13–C20": 1.43, "C18–C20": 1.44}, "bader_charge_e": -0.48, "bader_charges_e": {"Al1": 1.02, "C2": -0.64, "C5": 0.02, "C9": 0.02, "C13": -0.03, "C14": -0.35, "C16": -0.14, "C18": -0.08, "C20": -0.39}, "work_function_eV": {"clean": 4.21, "with_it": 3.82}, "d_band_centre_of_the_bonded_atoms_when_clean_eV": 1.24, "largest_move_of_a_slab_atom_Å": 0.11, "wavenumbers_cm-1": "43 54 67 83 93 105 114 129 135 156 171 200 238 252 278 306 341 530 570 604 607 620 729 738 788 826 859 887 923 928 957 972 993 999 1018 1077 1153 1191 1199 1207 1327 1353 1365 1367 1385 1404 1414 1431 1436 1449 1471 2887 2898 2900 2925 2954 2958 2960 3011 3063 3093 3120 3137", "poses_and_their_eV_above_it_on_the_structures_mesh": [["Al to 2 Al and 1 Zr; C to 1 Al", 0.0], ["Al to 2 Al and 1 Zr; C to 1 Al", 0.02], ["Al to 3 Al and 1 Zr; C to 1 Al", 0.04]], "structure_Å": "Al1 0.00 0.00 1.37; C2 -0.25 -1.62 2.56; H3 -0.89 -1.27 3.39; H4 -0.85 -2.38 2.03; C5 1.03 -2.25 3.12; H6 0.81 -3.03 3.86; H7 1.63 -2.72 2.32; H8 1.68 -1.51 3.61; C9 2.36 2.80 2.88; H10 2.78 3.12 1.91; H11 2.57 3.62 3.60; H12 2.91 1.91 3.22; C13 0.90 2.54 2.79; C14 0.25 1.34 3.18; H15 0.74 0.56 3.77; C16 -1.18 1.56 3.09; H17 -1.95 0.85 3.39; C18 -1.39 2.84 2.60; H19 -2.36 3.31 2.42; C20 -0.11 3.45 2.35; H21 0.04 4.53 2.28; Zr(s) 0.48 0.74 -1.39; Al(s) -2.05 1.20 0.03; Al(s) 1.14 -1.91 -0.37; Al(s) -0.01 3.23 0.10"}, "doubts": ["Some of these results are doubtful; see the notes after them."], "notes_on_the_results": {"doubts": ["In DFT 1 of its 5 starts didn't stay whole, and the lowest of those became Al(C2H5)* + (MeCp)*, so this minimum may be a high and short-lived one, whose energy is no guide to how strongly the face binds it."]}, "run_times": ["a search for a fragment's poses with the learned potential PET-MAD (105 atoms): 1,549 s on 16 vCPUs (AMD EPYC).", "relaxations with a learned potential, and not DFT (105 atoms): 43 s on one shared H100.", "rev-vdW-DF2 relaxation of a slab, 6 runs (84 to 105 atoms): 34 to 825 s each on 16 vCPUs (AMD EPYC, Intel Xeon).", "rev-vdW-DF2 single point on a slab, with a search for lower electronic states, 4 runs (84 to 105 atoms): 20 to 860 s each on 16 vCPUs (AMD EPYC, Intel Xeon).", "r²SCAN+rVV10 single point on a slab, with a search for lower electronic states, 2 runs (84 to 105 atoms): 112 to 163 s each on 16 vCPUs (AMD EPYC).", "optB88-vdW single point on a slab, with a search for lower electronic states, 2 runs (84 to 105 atoms): 39 to 71 s each on 16 vCPUs (AMD EPYC).", "RPBE single point on a slab, with a search for lower electronic states, 2 runs (84 to 105 atoms): 30 to 52 s each on 16 vCPUs (AMD EPYC).", "rev-vdW-DF2 force constants of an adsorbate by finite differences in the DFT code, 4 runs (105 atoms): 393 to 893 s each on 16 vCPUs (AMD EPYC, Intel Xeon)."]}